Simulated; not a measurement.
{"formula": "Na2BiAuCl6", "space_group": "P1", "property": "refractive index and optical absorption", "method": {"name": "r²SCAN with spin–orbit coupling, by independent particles, with the shift that would give HSE06's gap without the coupling, and without excitons, local fields or phonons", "program": "dft", "known_error": "In our tests it missed 15 measured gaps of compounds of Tl, Pb or Bi by 0.4 eV on average, mostly too low, and eight refractive indices were 4% too high."}, "notes": ["Each transition is smeared by 0.1 eV, which limits how well an onset is placed.", "The remaining notes are on the crystal's structure and ground state.", "Without spin–orbit coupling, the gap in r²SCAN+rVV10 of a compound of Pb, Bi or Po can be far wider than the real one, as it is in PbTe and Bi₂Te₃.", "With spin–orbit coupling a gap in r²SCAN+rVV10 is usually too narrow, so it needn't be nearer the real one than the gap without."], "structure": {"cell": {"a": 6.929, "b": 6.982, "c": 7.379, "alpha": 90.9, "beta": 115.04, "gamma": 120.85}, "sites": [["Na", "1a", 0, 0, 0], ["Na", "1a", 0.0547, 0.5031, 0.5533], ["Bi", "1a", 0.6501, 0.3057, 0.9512], ["Au", "1a", 0.6451, 0.8833, 0.2548], ["Cl", "1a", 0.1252, 0.4074, 0.2228], ["Cl", "1a", 0.1763, 0.224, 0.7461], ["Cl", "1a", 0.4974, 0.111, 0.2595], ["Cl", "1a", 0.5303, 0.9276, 0.7269], ["Cl", "1a", 0.8255, 0.5827, 0.7461], ["Cl", "1a", 0.8651, 0.7234, 0.261]], "relaxed_in": "r²SCAN+rVV10", "starting_structure": "a calculated one from the Alexandria database"}, "values": {"refractive_index_at_long_wavelengths": 1.93, "electronic_permittivity": 3.71, "refractive_index_at_589_nm": 2.0, "refractive_index_at_589_nm_by_polarisation": {"at 20° from c": 1.95, "at 63° from b": 1.99, "at 27° from a": 2.07}, "birefringence_at_long_wavelengths": 0.11, "birefringence_at_589_nm": 0.124, "abbe_number": 15, "onset_of_direct_absorption_at_1_per_μm_eV": 3.29, "onset_above_band_gap_eV": 0.05, "onset_of_direct_absorption_at_10_per_μm_eV": 3.61, "direct_absorption_at_589_nm_per_μm": 0, "efficiency_of_an_ideal_solar_cell_0.5_μm_thick_by_direct_absorption_percent": 2.2}, "ground_state": {"method": "r²SCAN+rVV10", "program": "dft", "energy_above_hull_meV_per_atom": 53, "magnetic_order": "none"}, "notes_on_the_results": {"notes": ["Every transition is moved up by 0.73 eV, which without the coupling would make the least direct gap 4.40 eV, as in HSE06. The coupling narrows r²SCAN's least direct gap by 1.11 eV, to 2.56 eV, which the shift makes 3.29 eV. It narrows r²SCAN's band gap by 1.05 eV, and the same change turns the 4.30 eV in HSE06 into 3.24 eV.", "The polarisations' onsets lie close together: their spread, from where one reaches 1 per μm to where all do, is 0.06 eV.", "Up to 10 eV, the mean ε₂, smoothed by 0.1 eV, has peaks of 1.8 at 3.8 eV, 1.7 at 4.3 eV, 3.6 at 5.7 eV and 4.0 at 7.9 eV.", "Without the coupling, by the same functional and shift, absorption would reach 1 per μm at 4.47 eV, which is 0.17 eV above its band gap of 4.30 eV; the spread between polarisations would be 0.13 eV; the index at 589 nm would be 1.95; the Abbe number would be 22.8; a film's efficiency would be 0.0%."]}, "run_times": {"this_property": ["r²SCAN single point (10 atoms, 48 k-points): 21 s on 4 vCPUs (Intel Xeon).", "r²SCAN single point (10 atoms, 168 k-points): 24 s on 16 vCPUs (Intel Xeon).", "r²SCAN single point with band energies (10 atoms, 48 k-points, bands at 113 k-points): 15 s on 16 vCPUs (Intel Xeon).", "r²SCAN single point with band energies (10 atoms, 48 k-points, bands at 22 k-points): 21 s on 4 vCPUs (Intel Xeon).", "HSE06 single point with band energies (10 atoms, 3×3×3 k-mesh, bands at 8 k-points): 29 s on 16 vCPUs (Intel Xeon).", "r²SCAN+SOC single point with band energies (10 atoms, 48 k-points, with a search for the band edges over many further k-points): 32 s on 16 vCPUs (Intel Xeon).", "r²SCAN+SOC single point with independent-particle optics (10 atoms, 100 k-points, 800-point k-mesh for the optics, 190 bands): 12 min on 16 vCPUs (Intel Xeon).", "r²SCAN single point with independent-particle optics (10 atoms, 100 k-points, 800-point k-mesh for the optics, 95 bands): 2.0 min on 16 vCPUs (Intel Xeon).", "r²SCAN single point with independent-particle optics (10 atoms, 4×4×4 k-mesh, 95 bands, k·p interpolation between the k-points): 69 s on 4 vCPUs (Intel Xeon).", "Together these used 4.2 vCPU-hours."]}}